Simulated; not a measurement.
{"formula": "La3Pt4Si2", "space_group": "C2/m", "property": "orbital make-up of the electronic states", "method": {"name": "r²SCAN, with Löwdin's projections of the states", "program": "our DFT code", "known_error": "In our tests on 61 crystals, our DFT code and VASP agreed within 0.05 eV on a centre and 1 point on a share nine times in ten, but another choice of orbitals often changes a share by 10 to 60% of itself, and typically moves a centre by 0.1 eV, or by 0.3 for an early metal's d and 0.7 for a metal's p."}, "notes": ["Our DFT code projects the states on free atoms' orbitals, made orthogonal by Löwdin's method, and our own script averages over energy, so counts and shares are approximate.", "A shell's centre is the mean energy of the middle 80% of its filled states, over all its element's atoms, and its marks are the means around their 10% and 90% points. Its count includes its share of the bonds, so a formally empty shell has one too.", "Energies are from the Fermi level, and states are counted down to −12 eV, or −17 for La 5d and Si 3p. A shell may have gaps between its marks, so its centre is a mean and needn't be a level. Weight in a distant band can pull a mark far out, and the centre too.", "Densities of states are of both spins, and are converged to about 5%, except beside narrow peaks and in dips. Those at the Fermi level are averaged over about 0.1 eV, so beside a steep edge they take in its tail.", "The rest of the states lies in shells that aren't named, such as most elements' outer s, or in no orbital, as between the atoms. Most metals' empty p shells aren't projected on, so their neighbours' counts and shares take in part of that weight.", "The d shell of La is wide enough to take in part of the neighbours' states, so its weight in the filled states and at the Fermi level can be too high.", "The f shell of La is empty in the free atom, so its count is mixed in from other states, and its weight in the filled states and at the Fermi level depends much on the projection.", "These states are calculated without spin–orbit coupling, which would split Pt 5d."], "values": {"filled_shells": {"La 5d": {"electrons_per_atom": 2.0, "centre_eV": -2.78, "lower_mark_eV": -6.4, "upper_mark_eV": -0.3}, "La 4f": {"electrons_per_atom": 0.2, "centre_eV": -2.15, "lower_mark_eV": -4.6, "upper_mark_eV": -0.2}, "Pt 5d": {"electrons_per_atom": 9.0, "centre_eV": -3.51, "lower_mark_eV": -4.9, "upper_mark_eV": -1.9}, "Si 3p": {"electrons_per_atom": 2.9, "centre_eV": -3.07, "lower_mark_eV": -5.6, "upper_mark_eV": -0.3}}, "states_at_the_fermi_level_per_eV_per_atom": 0.53, "mean_states_per_eV_per_atom_in_ranges_from_the_fermi_level": {"−1.5 to 0 eV": 0.55, "−0.3 to 0 eV": 0.67, "0 to 0.3 eV": 0.53, "0 to 1.5 eV": 0.69}, "shares_at_the_fermi_level_percent": {"La 5d": 33, "Si 3p": 27, "Pt 5d": 20, "La 4f": 5, "the rest": 15}, "states_at_the_fermi_level_per_eV_per_atom_of_its_element": {"La 5d": 0.52, "La 4f": 0.079, "Pt 5d": 0.23, "Si 3p": 0.65}}, "structure": {"cell": {"a": 11.327, "b": 4.247, "c": 8.634, "beta": 103.24}, "sites": [["La", "2a", 0, 0, 0], ["La", "4i", 0.3331, 0, 0.3292], ["Pt", "4i", 0.059, 0, 0.378], ["Pt", "4i", 0.2882, 0, 0.9248], ["Si", "4i", 0.3923, 0, 0.7144]], "relaxed_in": "r²SCAN", "starting_structure": "a calculated one from the Alexandria database"}, "ground_state": {"method": "r²SCAN", "program": "our DFT code", "energy_above_hull_meV_per_atom": 23, "magnetic_order": "none"}, "notes_on_the_results": {"notes": ["Within 1.5 eV of the Fermi level the density of states, per eV and atom and averaged over about 0.1 eV, is highest (0.88) at +1.25 eV. Within 1.5 eV of the Fermi level it is lowest (0.28) at −1.25 eV."]}, "run_times": {"this_property": ["Our DFT code, r²SCAN single point with density of states (9 atoms, 405 k-points, 2,312-point k-mesh for the density of states): 49 s on 16 vCPUs (AMD EPYC)."]}}